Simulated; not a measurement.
{"formula": "NiIr6Ga5", "space_group": "Immm", "property": "magnetic moments under pressure", "method": {"name": "r²SCAN, from cells of slightly less and more volume with the shape and atoms relaxed, at 0 K", "program": "dft", "known_error": "In our tests of r²SCAN on three strongly magnetic metals, the net moment's fall with pressure was within 12% of the measured one in two of them, but three times too small in YFe₂, and in 29 crystals whose d ln m/d ln V was 1 or more, another meta-GGA found no magnetic order in half, and typically differed by a factor of two in the rest."}, "notes": ["The values leave out spin–orbit coupling.", "The remaining notes are on the crystal's structure and ground state.", "r²SCAN can give a metal moments that are too large, or that the real one lacks, and can choose the wrong order."], "values": {"log_moment_slope_with_log_volume": 1.23, "hydrostatic_bulk_modulus_GPa": 249}, "structure": {"cell": {"a": 4.255, "b": 6.013, "c": 12.765}, "sites": [["Ni", "2a", 0, 0, 0], ["Ir", "4h", 0, 0.2485, 0.5], ["Ir", "8l", 0, 0.252, 0.1676], ["Ga", "2d", 0.5, 0, 0.5], ["Ga", "4i", 0, 0, 0.3328], ["Ga", "4j", 0.5, 0, 0.1625]], "relaxed_in": "r²SCAN", "starting_structure": "a calculated one from the Alexandria database"}, "ground_state": {"method": "r²SCAN", "program": "dft", "energy_above_hull_meV_per_atom": 0, "magnetic_order": "ferromagnetic"}, "notes_on_the_results": {"notes": ["With 2% less and more volume (steps of 0.02 in ln V), and the shape and atoms relaxed, in the same magnetic order, the pressure changes by +5.23 and −4.74 GPa, which is a bulk modulus of 249 GPa. Each 1% of volume changes a by 0.34%, b by 0.33% and c by 0.33%.", "The integral of the spin density's size, which is 0.15 μB per atom, changes by −2.64% when squeezed and by +2.30% when stretched, so d ln m/d ln V is 1.23. The net moment changes by −0.038 and +0.032 μB per formula unit."]}, "run_times": {"this_property": ["r²SCAN relaxation in a fixed cell, 8 runs (12 atoms, 540 k-points, spin-polarised): from 36 s to 1.7 min (both of those: 3 steps) on 16 vCPUs, summing to 10 min."]}}